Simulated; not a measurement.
{"formula": "TiRhCuSn", "space_group": "F-43m", "property": "relaxed structure and formation energy", "method": {"name": "r²SCAN", "program": "dft", "known_error": "On alloys and other crystals with few anions or none in our tests, it missed measured formation enthalpies by 0.05 eV per atom and volumes by 1.5% on average. Its competing phases and elements may have used any of our builds. Put on one zero, their energies agreed within 0.13 meV per atom in nine of ten, but about one magnetic run in fifty ended in another state."}, "notes": ["A learned potential took the relaxation's first steps, and DFT finished it. No distortion of lower symmetry was looked for, except any that an order of spins or orbitals brings, so the crystal may be unstable against one.", "The values with spin–orbit coupling rest on a further run, with no atom moved. All the others leave it out.", "The hull is built from a list of measured and predicted phases of these elements, in the same method. Most of those were relaxed by a learned potential and then loosely by DFT, which in a few left the potential's cell as it was.", "In our tests the cohesive energies of 22 transition metals missed by 0.4 eV per atom on average, and a compound carries its elements' errors in proportion.", "Our list of phases has no other structure of this formula, so none was compared.", "r²SCAN puts grey tin, the reference for Sn, about 0.1 eV per atom too far below white tin, the metal (against the real difference in Mehl et al., arXiv:2010.07168). So a metal's formation energy can be about 0.1 eV too high for each Sn atom, as our fit to measured intermetallics also finds, with a wide scatter. That changes its energy above the hull only where elemental Sn is a competing phase."], "caution": "Some of these results are doubtful; see the notes after them.", "structure": {"cell": {"a": 6.261}, "sites": [["Ti", "4a", 0, 0, 0], ["Rh", "4c", 0.25, 0.25, 0.25], ["Cu", "4d", 0.75, 0.75, 0.75], ["Sn", "4b", 0.5, 0.5, 0.5]], "relaxed_in": "r²SCAN", "before_relaxation": {"source": "a calculated one from the Open Quantum Materials Database", "space_group": "F-43m", "cell": {"a": 6.302}, "sites": [["Ti", "4a", 0, 0, 0], ["Rh", "4c", 0.25, 0.25, 0.25], ["Cu", "4d", 0.75, 0.75, 0.75], ["Sn", "4b", 0.5, 0.5, 0.5]]}}, "values": {"formation_energy_eV_per_atom": -0.474, "energy_above_hull_meV_per_atom": 52, "cohesive_energy_eV_per_atom": 4.79, "band_gap_eV": 0.0, "states_at_fermi_level_per_eV_per_atom": 0.13, "unenhanced_sommerfeld_coefficient_mJ_per_K2_per_mol_of_atoms": 0.31, "density_g_per_cm3": 9.01, "volume_Å3_per_atom": 15.34, "magnetic_order": "none", "formation_energy_with_spin_orbit_eV_per_atom": -0.472, "band_gap_with_spin_orbit_eV": 0.0, "states_at_fermi_level_with_spin_orbit_per_eV_per_atom": 0.13, "dimensions_of_bonding": 3, "is_polar": false, "nearest_neighbours_Å": {"Rh–Sn": 2.71, "Ti–Cu": 2.71, "Ti–Rh": 2.71}, "neighbours": {"Ti": "4 Rh at 2.71 Å, 4 Cu at 2.71 Å and 6 Sn at 3.13 Å", "Rh": "4 Ti at 2.71 Å, 4 Sn at 2.71 Å and 6 Cu at 3.13 Å", "Cu": "4 Ti at 2.71 Å, 4 Sn at 2.71 Å and 6 Rh at 3.13 Å", "Sn": "4 Rh at 2.71 Å, 4 Cu at 2.71 Å and 6 Ti at 3.13 Å"}, "lowest_mixture_of_other_formulas": [{"formula": "Ti7Rh7Sn6", "space_group": "Cm", "share_of_atoms": 0.714, "formation_energy_eV_per_atom": -0.736, "structure_is_from": "our own calculations"}, {"formula": "Cu", "share_of_atoms": 0.25}, {"formula": "Sn", "share_of_atoms": 0.036}], "energy_above_that_mixture_meV_per_atom": 52}, "notes_on_the_results": {"notes": ["The states at the Fermi level are averaged over about 0.1 eV. Its bands overlap so little that this average may be what gives it most of them, so they and the Sommerfeld coefficient are only rough.", "In a separate calculation of its elastic constants at 0 K, a strain lowered the structure's energy, so it came out mechanically unstable. These values are for it undistorted.", "The formation energy is relative to ω-Ti (lower in r²SCAN than its usual form), fcc Rh, fcc Cu and grey Sn.", "No lower state came from starting with parallel or opposed spins.", "Any gap is under 0.05 eV, as the valence and conduction bands touch or nearly do. They are at most 0.04 eV apart.", "With spin–orbit coupling any gap is at most 0.04 eV.", "Its bands, in r²SCAN, touch or overlap only slightly, and that functional can close a real gap."]}, "run_times": {"relaxation_and_ground_state": ["The learned potential PET-MAD, first guess at the structure, which DFT may not use (4 atoms): 14 s on 4 vCPUs (AMD EPYC).", "r²SCAN single point, 7 runs: from 5 s (4 atoms, 8×8×8 k-mesh, light settings) to 16 s (8 atoms, 256 k-points, spin-polarised, light settings) on 4 vCPUs (AMD EPYC), summing to 68 s.", "r²SCAN relaxation, 2 runs (4 atoms): 7 s (9×9×9 k-mesh, 4 steps) and 11 s (15×15×15 k-mesh, 2 steps) on 4 vCPUs (AMD EPYC).", "r²SCAN single point with band energies, 4 runs (4 atoms, 9×9×9 k-mesh): from 5 s (bands at 11 k-points) to 13 s (bands at 379 k-points) on 4 vCPUs (AMD EPYC), summing to 36 s.", "r²SCAN single point with density of states (4 atoms, 13×13×13 k-mesh): 13 s on 4 vCPUs (AMD EPYC).", "r²SCAN+SOC single point with density of states (4 atoms, 13×13×13 k-mesh): 21 s on 16 vCPUs (AMD EPYC).", "r²SCAN+SOC single point with band energies (4 atoms, 13×13×13 k-mesh, bands at 10 k-points): 41 s on 4 vCPUs (AMD EPYC).", "Together these used 18 vCPU-minutes."]}}